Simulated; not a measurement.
{"step": "HCOOH* → CHOH* + O*", "covered_by": "F*, 12 in the cell, or 10.8 a nm²", "face": "Mo(321)", "about": "Part of a network of reactions for the thermal atomic layer deposition of Mo on itself. The slab was cut from the crystal at rev-vdW-DF2's lattice (a = 3.149 Å), and is 8.2 Å thick, with its lowest 45% of atoms held. It has narrow (110) terraces, between close-packed steps. In rev-vdW-DF2's tests of this slab with Cl, CO and an adatom, a finer k-mesh than the energies' moved an energy of adsorption by up to 0.02 eV (0.9%), a wider cell (where the site was the same) by 0.010 eV (0.5%), and more held layers by 0.007 eV (0.4%), where the percentages are of those energies' mean size.", "method": "Plane-wave PAW DFT in our DFT code. rev-vdW-DF2 made the structures and vibrations, from starts that learned potentials proposed, and r²SCAN+rVV10, optB88-vdW and RPBE are single points on those structures. optB88-vdW is close kin to rev-vdW-DF2, so their agreement shows little. RPBE has no dispersion, so it binds large fragments too weakly, to the slab and to each other. A star marks what is adsorbed. Energies are electronic, with no zero-point energy unless they say so. PET-MAD ran with D3 dispersion. The slab is Mo66, with its lowest 30 atoms held, in a cell of 1.11 nm² by 25 Å, with a dipole correction. Its k-mesh is 2×2 shifted for structures and 3×3 for energies, which are extrapolated from a Gaussian smearing of 0.2 eV. Each energy had a search for lower electronic states. rev-vdW-DF2's also tested for a magnet, and the other methods have spin only where it found one. In a bond or a structure the slab's atoms are marked (s) and the layer's (l), and z is from the slab's highest atom under the layer alone. Atoms count as bonded within 1.22 times the sum of their covalent radii plus 0.1 Å, and hollows of different stacking aren't told apart. Wavenumbers are with the slab held still, so by the reduced mass the stretch of a bond to one of its atoms is too low, by up to about half where that atom is much the lighter. The layer is held still too, so the stretch of a heavy atom's bond to one of its light atoms can be several times too low. The layer's copies are spectators, and whatever the equation names is added to them. Every structure has that same count, which stay whole on the slab but are arranged anew, and its energy is taken against the layer alone, as its own search arranged it, which needn't be the lowest way. What is added can squeeze the spectators into the rest of a small cell, which can cost more than on a wide face at this coverage. Only a metal atom that is added, bare or in a complex, may bond to spectators, and not if one of its ligands is their like. Any other bond to one counts as another species, and so as another step. Whether such a layer would form, or last at a process's temperature, isn't tested here. Each reactant and product is at its lowest found, in a cell of its own with the whole layer.", "the_layer_alone_in_rev-vdW-DF2": {"copies_by_their_bonds": {"F to 2 Mo": 6, "F to 3 Mo": 6}}, "search": "The learned potential PET-MAD began 18 scans and 40 guesses with the bonds half made, tried tops in 64 further arrangements of the spectators, and refined the lowest. DFT tried 3 of its lowest paths, and a lower one may exist. Moves between sites, of the spectators too, are taken to be faster than the step.", "known_errors": ["Against 15 barriers of small molecules on Ru, Rh, Ir and NiAl, derived from measurements (three are those of functionals that match molecular beams, one of them RPBE), the mean absolute error was 0.41 eV (46% of the mean size) in rev-vdW-DF2, 0.50 (55%) in r²SCAN+rVV10, 0.35 (39%) in optB88-vdW and 0.16 (18%) in RPBE. On average rev-vdW-DF2 put the 7 from the gas 0.56 eV (77%) too low, the 5 splittings on the surface 0.29 eV (31%) too low and the 3 recombinations 0.28 eV (22%) too high. In rev-vdW-DF2, 29 differences between them of over 0.2 eV (0.87 on average) were 58% off, and 86% had the right sign. So rev-vdW-DF2 missed our pass mark (0.2 eV and 25%, with differences under 50% off and 85% right in sign). RPBE met it. Trends between faces are barely tested. No measured case had a halogen, a precursor or a large ligand, or was on Mo or a silicide.", "That check is of clean faces. Among spectators only two values were checked, water's binding among O on Ru and CO's barrier to burning among O on Rh (with 0.44 of a layer, against the measured 0.5), and the mean absolute error was 0.18 eV (20% of the mean size) in rev-vdW-DF2, 0.33 (37%) in r²SCAN+rVV10, 0.18 (21%) in optB88-vdW and 0.27 (30%) in RPBE. These are too few for a pass.", "A lower arrangement may exist. A fragment that is no step's reactant has seldom had such a start.", "Of 161 random states and tops on covered faces, a search twice as long from another seed found one lower by over 0.1 eV for 29 (18%), by 1.12 eV at most, and only a higher one for 25. It found one for 1 of the 2 that had none.", "In 14 random cases with no spin in the narrower cells, VASP's r²SCAN+rVV10 gave the saddles' heights over their two ends within 0.008 eV of this program's on average (1.0% of their mean size), and 0.04 eV at worst."], "outcome": "The top is a saddle that was converged on DFT's forces, with a negative curvature along its mode. DFT relaxations from its two sides gave the structures before and after it. Those could stop at 0.05 eV/Å, so either may be a shelf and no true minimum.", "top_above_the_reactants_eV": {"covered": {"rev-vdW-DF2": 0.3, "r²SCAN+rVV10": 0.32, "optB88-vdW": 0.34, "RPBE": 0.57, "range": "0.27 eV, 71% of their mean size (0.04 eV without RPBE)"}, "clean": {"rev-vdW-DF2": 0.4, "r²SCAN+rVV10": 0.44, "optB88-vdW": 0.39, "RPBE": 0.89}}, "top_above_the_free_molecule_eV": {"covered": {"rev-vdW-DF2": -0.34, "r²SCAN+rVV10": -0.51, "optB88-vdW": -0.39, "RPBE": 0.79, "range": "1.30 eV, 256% of their mean size (0.17 eV without RPBE)", "signs": "differ, but only by RPBE's"}, "clean": {"rev-vdW-DF2": -1.36, "r²SCAN+rVV10": -1.6, "optB88-vdW": -1.37, "RPBE": -0.18}}, "top_above_the_products_eV": {"covered": {"rev-vdW-DF2": 0.93, "r²SCAN+rVV10": 0.95, "optB88-vdW": 0.86, "RPBE": 0.73, "range": "0.22 eV, 25% of their mean size (0.09 eV without RPBE)"}, "clean": {"rev-vdW-DF2": 1.51, "r²SCAN+rVV10": 1.57, "optB88-vdW": 1.49, "RPBE": 1.65}}, "reaction_energy_eV": {"covered": {"rev-vdW-DF2": -0.64, "r²SCAN+rVV10": -0.64, "optB88-vdW": -0.53, "RPBE": -0.15, "range": "0.49 eV, 100% of their mean size (0.11 eV without RPBE)", "signs": "agree"}, "clean": {"rev-vdW-DF2": -1.11, "r²SCAN+rVV10": -1.12, "optB88-vdW": -1.1, "RPBE": -0.76}}, "rise_of_the_top_from_the_clean_face_eV": {"rev-vdW-DF2": 1.02, "r²SCAN+rVV10": 1.1, "optB88-vdW": 0.98, "RPBE": 0.97, "range": "0.13 eV, 13% of their mean size (0.12 eV without RPBE)", "signs": "agree"}, "rates": {"about": "By transition-state theory, at kT/h over the highest in free energy of the top and the two sides, with no tunnelling, diffusion or count of equivalent paths. Where two fragments meet, a constant is per site, and is to be multiplied by both coverages. The adsorbate's atoms vibrate harmonically on a rigid slab, with imaginary modes and those under 50 cm⁻¹ raised to that, which understates the entropy of what is loosely bound. They leave out the layer's own vibrations and the entropy of its arrangements.", "°C": [200, 300, 400], "forward": {"rev-vdW-DF2_zero_point_change_to_the_top_eV": -0.05, "rev-vdW-DF2_prefactor_over_the_top_at_300_°C_per_s": "7.4e+11", "log10_rate_constant_per_s": {"rev-vdW-DF2": [9.2, 9.7, 10.1], "r²SCAN+rVV10": [9.0, 9.5, 9.9], "optB88-vdW": [8.8, 9.3, 9.7], "RPBE": [6.3, 7.3, 8.0], "range": [2.9, 2.4, 2.1], "range_without_RPBE": [0.4, 0.4, 0.4]}}, "backward": {"rev-vdW-DF2_zero_point_change_to_the_top_eV": 0.03, "rev-vdW-DF2_prefactor_over_the_top_at_300_°C_per_s": "5.4e+12", "log10_rate_constant_per_s": {"rev-vdW-DF2": [2.4, 4.2, 5.5], "r²SCAN+rVV10": [2.2, 4.0, 5.3], "optB88-vdW": [3.2, 4.8, 6.0], "RPBE": [4.6, 6.1, 7.0], "range": [2.4, 2.1, 1.7], "range_without_RPBE": [1.0, 0.8, 0.7]}}, "from_the_gas": {"about": "Of an ideal gas that is trapped at every collision, and then either leaves or takes this step, on 15 sites a nm². It assumes a free way to where the path begins, which may be a ready hole in the layer, so the real chance may be orders of magnitude lower.", "collisions_per_site_and_s_at_10_Pa": [12000.0, 11000.0, 10000.0], "log10_chance_per_collision_if_the_way_in_is_free": {"rev-vdW-DF2": [-1.9, -2.4, -2.7], "r²SCAN+rVV10": [-0.3, -0.9, -1.4], "optB88-vdW": [-1.4, -2.0, -2.4], "RPBE": [-13.9, -12.3, -11.2], "range": [13.6, 11.4, 9.8], "range_without_RPBE": [1.6, 1.5, 1.3]}}}, "in_rev-vdW-DF2": {"apart": {"HCOOH*": "O to 2 Mo", "CHOH*": "C to 3 Mo", "O*": "O to 3 Mo"}, "along_the_path": {"before": {"eV_against_the_top_on_the_structures_mesh": -0.03, "parting_O1–C2_Å": 1.5, "bonded": "O to 3 Mo; C to 1 Mo"}, "top": {"eV_against_the_top_on_the_structures_mesh": 0.0, "parting_O1–C2_Å": 1.75, "bonded": "O to 3 Mo; C to 1 Mo"}, "after": {"eV_against_the_top_on_the_structures_mesh": -0.27, "parting_O1–C2_Å": 2.54, "bonded": "O to 3 Mo; C to 2 Mo"}}, "at_the_top": {"bonds_to_the_slab_Å": {"O1–Mo(s)": [2.06, 2.12, 2.16], "C2–Mo(s)": [2.21]}, "own_bonds_Å": {"O1–C2": 1.75, "C2–H3": 1.1, "C2–O4": 1.32, "O4–H5": 0.98}, "bader_charge_e": -0.79, "bader_charges_e": {"O1": -0.99, "C2": 0.58, "H3": 0.1, "O4": -1.08, "H5": 0.6}, "work_function_eV": {"the_layer_alone": 5.55, "with_it": 5.6}, "wavenumbers_cm-1": "170i 136 213 293 325 363 470 534 668 1029 1200 1256 1394 3010 3498", "to_the_nearest_spectators_Å": ["H5–F(l) 1.84", "H3–F(l) 2.55", "H5–F(l) 2.87"], "structure_Å": "O1 0.00 0.00 0.13; C2 1.22 0.22 1.37; H3 0.83 1.16 1.80; O4 1.18 -0.71 2.30; H5 1.59 -1.54 1.99; Mo(s) -0.98 -0.82 -1.56; Mo(s) 0.00 1.79 -0.89; Mo(s) 2.00 -0.09 -0.67; F(l) 2.07 -2.04 0.27; F(l) 2.18 3.30 1.50; F(l) 0.29 -4.05 1.51"}}, "notes": ["In RPBE the reactant lies above the free molecule at this structure, so barriers and rates from that state mean little there."], "doubts": ["The barrier to getting through the layer from the gas has no estimate here, and may be what limits this step."], "run_times": ["a search for a fragment's layers with the learned potential PET-MAD (92 atoms): 2,393 s on 16 vCPUs (AMD EPYC).", "anneals by molecular dynamics, and relaxations with a learned potential, and not DFT (78 atoms): 131 s on one shared H100.", "relaxations with a learned potential, and not DFT (78 atoms): 2 s on one shared H100.", "rev-vdW-DF2 relaxation of a slab in our DFT code, 4 runs (78 atoms): 88 to 220 s each on 16 vCPUs (AMD EPYC).", "rev-vdW-DF2 single point on a slab in our DFT code, with a search for lower electronic states, 3 runs (78 to 83 atoms): 23 to 538 s each on 16 vCPUs (AMD EPYC).", "a search for a fragment's poses with the learned potential PET-MAD (71 atoms): 361 s on 16 vCPUs (Intel Xeon).", "a search for a step's saddles with the learned potential PET-MAD, 2 runs (71 to 83 atoms): 546 to 715 s each on 16 vCPUs (AMD EPYC, Intel Xeon).", "a search for a fragment's poses among spectators with the learned potential PET-MAD (83 atoms): 294 s on 16 vCPUs (AMD EPYC).", "rev-vdW-DF2 search for a saddle and its ends in our DFT code, with the learned potential PET-MAD choosing the steps (83 atoms): 1,295 s on 16 vCPUs (AMD EPYC).", "r²SCAN+rVV10 single point on a slab in our DFT code, with a search for lower electronic states, 2 runs (78 to 83 atoms): 198 to 211 s each on 16 vCPUs (AMD EPYC).", "optB88-vdW single point on a slab in our DFT code, with a search for lower electronic states, 2 runs (78 to 83 atoms): 85 to 96 s each on 16 vCPUs (AMD EPYC).", "RPBE single point on a slab in our DFT code, with a search for lower electronic states, 2 runs (78 to 83 atoms): 56 to 155 s each on 16 vCPUs (AMD EPYC, Intel Xeon).", "rev-vdW-DF2 force constants of an adsorbate by finite differences in our DFT code (83 atoms): 542 s on 16 vCPUs (AMD EPYC)."]}